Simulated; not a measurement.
{"formula": "CeMgSi2", "space_group": "I4_1/amd", "property": "altermagnetism and spin splitting", "method": {"name": "r²SCAN", "program": "dft", "known_error": "Its classing of a given order agreed with a second analysis for all 137 antiferromagnets in our tests, so it is as sure as the calculated order and structure."}, "notes": ["The remaining notes are on the crystal's structure and ground state.", "r²SCAN leaves the 4f electron of trivalent Ce at the Fermi level, which can make an insulator a metal. A partly filled 4f shell has several states in r²SCAN, and a calculation can end in one that is up to 0.1 eV per atom above the lowest.", "r²SCAN can give a metal moments that are too large, or that the real one lacks, and can choose the wrong order."], "caution": "Some of these results are doubtful; see the notes after them.", "structure": {"origin_choice": 2, "cell": {"a": 4.259, "c": 36.88}, "sites": [["Ce", "8e", 0, 0.25, 0.2975], ["Mg", "8e", 0, 0.25, 0.125], ["Si", "8e", 0, 0.25, 0.7642], ["Si", "8e", 0, 0.25, 0.8269]], "relaxed_in": "r²SCAN", "starting_structure": "a calculated one from the Materials Project"}, "values": {"is_altermagnet": false, "largest_spin_moment_within_a_sphere_μB": 0.95, "best_other_order_less_best_altermagnet_meV_per_magnetic_atom": -1.8}, "ground_state": {"method": "r²SCAN", "program": "dft", "energy_above_hull_meV_per_atom": 0, "magnetic_order": "antiferromagnetic"}, "notes_on_the_results": {"notes": ["In the calculated order, spins are opposed in 1/4 of the Ce–Ce pairs at 4.10 Å and in half at 4.26 Å. The real crystal's pattern can be another.", "It isn't an altermagnet, since a translation takes one spin's atoms to the other's, which makes the two spins' bands the same at every k-point. Of the orders that were searched, the best altermagnet lies within 4 meV per Ce of it, which is too close to rank. That compares the best order of each sort on the structure and k-points of the search's rougher runs, and so leaves out what each gains by relaxing.", "The remaining notes are on the crystal's structure and ground state.", "In its magnetic order, a distortion shifts atoms by up to 0.02 Å, which is averaged out in the structure that is given."]}}